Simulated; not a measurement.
{"formula": "C6H5N3", "space_group": "P2_1/m", "property": "orbital make-up of the electronic states", "method": {"name": "r²SCAN+rVV10, with Löwdin's projections of the states", "program": "our DFT code", "known_error": "In our tests on 61 crystals, our DFT code and VASP agreed within 0.05 eV on a centre and 1 point on a share nine times in ten, but another choice of orbitals often changes a share by 10 to 60% of itself, and typically moves a centre by 0.1 eV, or by 0.3 for an early metal's d and 0.7 for a metal's p."}, "notes": ["Our DFT code projects the states on free atoms' orbitals, made orthogonal by Löwdin's method, and our own script averages over energy, so counts and shares are approximate.", "A shell's centre is the mean energy of the middle 80% of its filled states, over all its element's atoms, and its marks are the means around their 10% and 90% points. Its count includes its share of the bonds, so a formally empty shell has one too.", "What a shell has below the lowest energy that is counted, as in the 2s bands of N, O and F, is left out, so its count can be short.", "Energies are from the valence-band top, and states are counted down to −12 eV. A shell may have gaps between its marks, so its centre is a mean and needn't be a level. Weight in a distant band can pull a mark far out, and the centre too.", "The shares of the highest filled and the lowest empty state are means over any states that are degenerate with them. Those within 0.3 eV can differ, since a flatter band nearby can outweigh that state.", "The rest of the states lies in shells that aren't named, such as most elements' outer s, or in no orbital, as between the atoms.", "The remaining notes are on the crystal's structure and ground state.", "In a crystal of molecules, the gap in r²SCAN+rVV10 was typically 35 to 45% narrower than by G₀W₀ in our tests."], "caution": "The crystal's structure or ground state is in some doubt; see the notes after the results.", "structure": {"cell": {"a": 3.784, "b": 7.747, "c": 9.302, "beta": 84.87}, "sites": [["C", "2e", 0.0952, 0.25, 0.1547], ["C", "2e", 0.2834, 0.25, 0.0169], ["C", "2e", 0.4316, 0.25, 0.8964], ["C", "2e", 0.6938, 0.25, 0.4098], ["C", "4f", 0.0134, 0.5974, 0.7738], ["H", "2e", 0.5562, 0.25, 0.789], ["H", "4f", 0.0578, 0.5264, 0.1773], ["H", "4f", 0.3799, 0.1349, 0.5701], ["N", "2e", 0.4883, 0.25, 0.5346], ["N", "4f", 0.2092, 0.5952, 0.6488]], "relaxed_in": "r²SCAN+rVV10", "starting_structure": "a measured one from the Crystallography Open Database"}, "values": {"filled_shells": {"C 2p": {"electrons_per_atom": 2.6, "centre_eV": -5.07, "lower_mark_eV": -9.3, "upper_mark_eV": -1.2}, "H 1s": {"electrons_per_atom": 0.6, "centre_eV": -7.17, "lower_mark_eV": -9.9, "upper_mark_eV": -4.4}, "N 2p": {"electrons_per_atom": 3.7, "centre_eV": -4.52, "lower_mark_eV": -9.6, "upper_mark_eV": -0.7}}, "shares_within_0.3_eV_of_the_valence_band_top_percent": {"C 2p": 53, "N 2p": 45, "the rest": 2}, "shares_within_0.3_eV_of_the_conduction_band_bottom_percent": {"C 2p": 60, "N 2p": 34, "the rest": 5}, "shares_of_the_highest_filled_state_percent": {"C 2p": 51, "N 2p": 47, "the rest": 2}, "shares_of_the_lowest_empty_state_percent": {"C 2p": 63, "N 2p": 33, "the rest": 5}}, "ground_state": {"method": "r²SCAN+rVV10", "program": "our DFT code", "energy_above_hull_meV_per_atom": 308, "magnetic_order": "none"}, "notes_on_the_results": {"notes": ["The remaining notes are on the crystal's structure and ground state.", "Its volume ends 6% smaller and its cell's a ends 13% shorter than in the measured structure from which it began. The calculation leaves out thermal and zero-point expansion."]}, "run_times": {"this_property": ["Our DFT code, r²SCAN+rVV10 single point with density of states (28 atoms, 84 k-points, 630-point k-mesh for the density of states): 24 s on 16 vCPUs (AMD EPYC)."]}}